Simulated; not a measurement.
{"formula": "Na2LiScF6", "space_group": "P2_1/c", "property": "electric field gradients and quadrupole couplings", "method": {"name": "r²SCAN", "program": "dft", "known_error": "In our tests on 74 crystals, 83 quadrupole couplings of various elements lay typically 10% from the measured ones, and within 25% four times in five, though small ones can be far off."}, "notes": ["The gradients are for atoms at rest. Vzz is the tensor's principal value of largest size. A coupling is the size of eQVzz/h, for the isotope's tabulated quadrupole moment Q (Stone, IAEA, INDC(NDS)-0833, 2021). A site's number counts its element's sites in the structure's order.", "The remaining notes are on the crystal's structure and ground state.", "The gap of a halide in r²SCAN is typically 25 to 35% too narrow, by our tests."], "structure": {"cell": {"a": 5.37, "b": 5.576, "c": 9.366, "beta": 123.9}, "sites": [["Na", "4e", 0.2262, 0.0591, 0.7468], ["Li", "2a", 0, 0, 0], ["Sc", "2d", 0.5, 0, 0.5], ["F", "4e", 0.145, 0.1998, 0.4457], ["F", "4e", 0.2441, 0.7046, 0.4398], ["F", "4e", 0.3635, 0.0411, 0.253]], "relaxed_in": "r²SCAN", "starting_structure": "a calculated one from the Alexandria database"}, "values": {"sites": {"Na": {"Vzz_1e21_V_per_m2": -0.64, "asymmetry": 0.71, "Vzz_axis": "at 69° to its shortest bond (to F)", "isotope": "23Na", "quadrupole_coupling_size_MHz": 1.62, "highest_NQR_line_MHz": 0.873}, "Li": {"Vzz_1e21_V_per_m2": 0.024, "asymmetry": 0.47, "isotope": "7Li", "quadrupole_coupling_size_MHz": 0.023, "highest_NQR_line_MHz": 0.012}, "Sc": {"Vzz_1e21_V_per_m2": 0.7, "asymmetry": 0.54, "isotope": "45Sc", "quadrupole_coupling_size_MHz": 3.72, "highest_NQR_line_MHz": 0.773}, "F1": {"Vzz_1e21_V_per_m2": 2.23, "asymmetry": 0.32}, "F2": {"Vzz_1e21_V_per_m2": 2.35, "asymmetry": 0.27}, "F3": {"Vzz_1e21_V_per_m2": 2.23, "asymmetry": 0.42}}}, "ground_state": {"method": "r²SCAN", "program": "dft", "energy_above_hull_meV_per_atom": 12, "magnetic_order": "none"}, "run_times": {"this_property": ["r²SCAN single point with electric field gradients (20 atoms, 168 k-points): 7 s on 16 vCPUs (Intel Xeon)."]}}